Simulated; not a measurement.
{"formula": "CaLaB5O10", "space_group": "P2_1/c", "property": "band gap", "method": {"name": "HSE06, without phonons or spin–orbit coupling, but for the values that name the coupling", "program": "dft"}, "notes": ["HSE06's band edges were sought on its k-mesh, at points where the ground state's bands lie at or near their edges, and where its own levels pointed to a narrower gap. So a place that symmetry doesn't fix is usually taken from those bands, and is only rough.", "Coordinates of k are in the reciprocal axes of the conventional cell."], "structure": {"cell": {"a": 8.818, "b": 7.974, "c": 13.027, "beta": 132.37}, "sites": [["Ca", "4e", 0.007, 0.0891, 0.1201], ["La", "4e", 0.4653, 0.6807, 0.7689], ["B", "4e", 0.0309, 0.6717, 0.094], ["B", "4e", 0.1608, 0.0826, 0.7403], ["B", "4e", 0.2246, 0.5279, 0.9431], ["B", "4e", 0.3518, 0.1031, 0.9965], ["B", "4e", 0.4133, 0.169, 0.3986], ["O", "4e", 0.0513, 0.6409, 0.8619], ["O", "4e", 0.0835, 0.6727, 0.5836], ["O", "4e", 0.1689, 0.1219, 0.483], ["O", "4e", 0.1925, 0.5661, 0.19], ["O", "4e", 0.2093, 0.0337, 0.8679], ["O", "4e", 0.2747, 0.0306, 0.3615], ["O", "4e", 0.2991, 0.221, 0.771], ["O", "4e", 0.365, 0.0497, 0.1015], ["O", "4e", 0.4081, 0.6053, 0.0781], ["O", "4e", 0.475, 0.2323, 0.0174]], "relaxed_in": "r²SCAN", "starting_structure": "a guess, made by putting other elements into another crystal's structure, and relaxing or resizing it with learned potentials"}, "values": {"band_gap_eV": 7.3, "gap_type": "indirect, but nearly direct", "valence_top_at": "zone-boundary point k = (0.5, 0, 0)", "conduction_bottom_at": "near k = (0.5, 0.22, −0.95)", "least_direct_gap_eV": 7.31, "least_direct_gap_at": "near k = (0.5, 0.22, −0.95)", "band_gap_with_spin_orbit_eV": 7.24}, "ground_state": {"method": "r²SCAN", "program": "dft", "energy_above_hull_meV_per_atom": 0, "band_gap_eV": 5.22, "magnetic_order": "none"}, "notes_on_the_results": {"notes": ["At their nearest, the two edges' k-points lie 0.18 Å⁻¹ apart.", "The gap with spin–orbit coupling is HSE06's, less the 0.06 eV that the coupling takes from the gap in r²SCAN on this structure."], "on_the_method": {"known_error": "In our tests on 19 crystals other than halides to which it gave over 6 eV, HSE06 missed the measured gap, mostly an edge of absorption, by 0.65 eV on average, and was usually too narrow."}}, "run_times": {"this_property": ["HSE06 single point with band energies (68 atoms, 8 k-points, bands at 5 k-points): 60 s on 16 vCPUs (AMD EPYC).", "r²SCAN+SOC single point with band energies (68 atoms, 3×3×3 k-mesh, with a search for the band edges over many further k-points): 56 s on 16 vCPUs (AMD EPYC).", "Together these used 31 vCPU-minutes.", "Of these, the runs added for a study of the band edges with spin–orbit coupling (methods run: r²SCAN+SOC) used 15 vCPU-minutes.", "A calculation may also rest on runs that weren't added for it."]}}